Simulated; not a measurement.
{"formula": "InGeSe", "space_group": "R-3m", "property": "effective masses", "method": {"name": "r²SCAN+rVV10 without spin–orbit coupling or phonons, as the bare bands' conductivity masses, averaged over each edge's carriers at 300 K", "program": "The DFT code and BoltzTraP2 26.3.1"}, "notes": ["A carrier's mass is the harmonic mean over directions.", "The distance to the next band is the least at one k-point, among the states within 0.1 eV of the edge.", "Spin–orbit coupling on its heavy atoms can change the masses markedly.", "Coordinates of k are in the reciprocal axes of the conventional cell."], "caution": "Some of these results are doubtful; see the notes after them.", "structure": {"cell": {"a": 4.016, "c": 35.148}, "sites": [["In", "6c", 0, 0, 0.2529], ["Ge", "6c", 0, 0, 0.1784], ["Se", "6c", 0, 0, 0.378]], "relaxed_in": "r²SCAN+rVV10", "starting_structure": "a calculated one from the Alexandria database"}, "values": {"electron_mass_mₑ": 0.069, "electron_masses_by_direction_mₑ": {"in the ab plane": 0.075, "along c": 0.06}, "electron_density_of_states_mass_mₑ": 0.063, "effective_density_of_conduction_states_at_300_K_per_cm3": 4e+17, "conduction_bottom_at": "zone-boundary point k = (0, 0, 1.5)", "distance_to_the_next_conduction_band_eV": 0.87, "hole_mass_mₑ": 0.2, "hole_masses_by_direction_mₑ": {"in the ab plane": 1.3, "along c": 0.076}, "hole_density_of_states_mass_mₑ": 0.48, "effective_density_of_valence_states_at_300_K_per_cm3": 8.3e+18, "valence_top_at": "zone-boundary point k = (0, 0, 1.5)", "distance_to_the_next_valence_band_eV": 0.41}, "ground_state": {"method": "r²SCAN+rVV10", "program": "dft", "energy_above_hull_meV_per_atom": 6, "magnetic_order": "none"}, "notes_on_the_results": {"notes": ["The gap of these bands, 0.40 eV, is well under HSE06's with spin–orbit coupling, 0.73, so a light band's mass is probably too light.", "The remaining notes are on the crystal's structure and ground state.", "In r²SCAN+rVV10, a gap as narrow as this crystal's is often half the real one, or less."], "on_the_method": {"known_error": "These bands' gap is far from HSE06's, which our tests don't cover, and a light band's mass can then be off by a factor of two or more."}}, "run_times": {"this_property": ["r²SCAN+rVV10 single point with band energies, 3 runs (6 atoms, 169 k-points): from 10 s (bands at 48 k-points) to 14 s (bands at 111 k-points) on 4 vCPUs (AMD EPYC), summing to 36 s.", "r²SCAN+rVV10 single point with band energies, 3 runs (6 atoms, 169 k-points): from 7 s (bands at 218 k-points) to 10 s (bands at 320 k-points) on 16 vCPUs (AMD EPYC), summing to 26 s.", "BoltzTraP2, band interpolation and Boltzmann transport (6 atoms, 2 bands, 416 irreducible k-points): 24 s on 4 vCPUs (AMD EPYC).", "Together these used 11 vCPU-minutes."]}}